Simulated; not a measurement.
{"material": "an amorphous solid of 30.0% CaO, 10.0% Al₂O₃, 60.0% SiO₂ by moles", "nominal_atomic_percent": {"Al": 6.9, "Ca": 10.34, "O": 62.07, "Si": 20.69}, "how_its_cells_were_made": "The learned potential PET-MAD-S 1.6 cooled 6 melts of about 100 atoms (starting temperature 3700 to 4500 K) at 82 to 98 K/ps, with its pressure corrected to DFT's, to 45% of their starting temperature, and then to 300 K in a few ps. VASP, in r²SCAN+rVV10 without spin, then relaxed each glass's atoms and volume at 0 K. Springs kept the hot anions from pairing. So fast a quench leaves more disorder than a real glass has, and the composition may really crystallise or unmix.", "cell": "Number 1 of 6. One cell's values scatter about the glass's.", "atoms_in_the_cell": {"Al": 6, "Ca": 10, "O": 61, "Si": 21}, "structure": {"method": "A learned potential's quench, last relaxed in r²SCAN+rVV10 by our DFT code.", "cubic_cell_side_angstrom": 10.971, "positions_angstrom": {"Al": [[1.03, 1.78, 6.46], [9.98, 4.8, 2.05], [5.88, 9.81, 3.02], [9.72, 0.62, 8.02], [5.78, 4.61, 8.5], [3.91, 3.25, 6.18]], "Ca": [[0.09, 7.37, 3.89], [2.9, 4.55, 1.92], [6.49, 6.62, 2.18], [7.1, 1.64, 5.38], [2.97, 8.04, 1.98], [3.66, 1.06, 1.08], [5.39, 5.79, 5.31], [2.18, 2.08, 9.18], [8.86, 4.66, 10.09], [4.89, 10.7, 8.84]], "O": [[1.35, 8.64, 9.83], [8.48, 4.06, 5.61], [9.15, 10.63, 9.35], [2.62, 2.34, 6.89], [0.01, 1.72, 1.71], [0.97, 5.9, 5.97], [4.57, 4.91, 9.71], [5.07, 7.51, 9.66], [6.75, 3.27, 9.11], [4.16, 9.41, 6.26], [9.97, 5.98, 0.74], [3.25, 9.72, 0.5], [5.71, 10.92, 1.61], [6.26, 2.98, 0.65], [9.57, 10.43, 6.7], [9.76, 8.34, 10.62], [5.08, 8.29, 2.88], [9.79, 5.43, 3.66], [5.16, 0.76, 6.83], [6.63, 0.79, 10.21], [2.13, 2.69, 0.4], [10.92, 2.96, 5.8], [7.35, 6.19, 4.39], [3.14, 0.4, 4.87], [1.9, 8.45, 7.27], [0.62, 0.35, 5.24], [0.97, 10.87, 0.16], [5.63, 10.8, 4.45], [7.59, 9.7, 3.16], [8.56, 3.9, 1.57], [0.38, 1.24, 7.97], [3.5, 6.37, 0.62], [8.83, 2.1, 7.35], [9.97, 10.32, 1.86], [7.2, 6.45, 10.97], [3.36, 6.95, 5.67], [1.51, 10.77, 2.76], [4.99, 4.33, 7.02], [5.14, 4.89, 3.18], [2.68, 6.56, 8.99], [5.1, 2.78, 4.96], [3.08, 4.41, 5.14], [0.11, 6.86, 8.25], [0.66, 7.9, 1.68], [10.61, 3.29, 10.48], [10.01, 9.43, 4.26], [6.75, 2.74, 3.17], [7.51, 8.47, 9.15], [9.51, 6.5, 5.97], [2.73, 10.82, 9.17], [2.04, 6.25, 3.55], [0.6, 4.14, 1.9], [4.02, 2.63, 2.54], [6.89, 5.98, 8.41], [9.18, 7.89, 2.28], [8.04, 1.25, 1.38], [7.72, 9.72, 0.4], [9.0, 0.93, 4.5], [4.45, 1.91, 9.88], [1.99, 9.03, 4.71], [10.06, 4.57, 7.64]], "Si": [[5.18, 3.28, 3.41], [9.59, 3.32, 6.61], [0.57, 2.95, 0.76], [1.81, 10.64, 4.34], [5.97, 2.33, 10.15], [10.23, 7.56, 0.99], [8.7, 5.53, 4.87], [6.69, 7.1, 9.6], [2.88, 8.47, 6.01], [2.12, 9.96, 10.37], [4.55, 10.9, 5.62], [2.32, 5.78, 5.04], [7.48, 2.73, 1.72], [7.04, 0.16, 0.71], [9.09, 9.42, 2.86], [0.33, 0.17, 1.61], [3.94, 6.34, 10.05], [9.88, 10.81, 5.2], [10.66, 5.95, 6.99], [8.6, 9.31, 10.05], [1.52, 7.62, 8.62]]}}, "density": {"method": "The volume that VASP's r²SCAN+rVV10 gave after the learned potential's quench.", "known_error": "It was 4% from the measured density (root mean square) in 45 oxide glasses and dense films.", "g_per_cm3": 2.68}, "thermal_conductivity": {"method": "Calculated by the harmonic theory of Allen and Feldman, in r²SCAN+rVV10 without spin, by our plane-wave PAW DFT code. That relaxed the cell's atoms again at its volume, to 0.003 eV/Å, and found its force constants by perturbation theory, at 500 eV and Γ. They were interpolated to 4×4×4 wavevectors, with the long-ranged forces of the Born charges. A mode's diffusivity sums its couplings to the others by the heat flux, and we gave that sum's delta function a Gaussian's standard deviation of 1.4 meV, which is four spacings of the lower half of the modes. The modes have Bose–Einstein statistics, and the structure is frozen at every temperature. Anharmonicity, the long free paths of sound waves, any electrons' heat and a film's interfaces are left out.", "known_error": "It usually reads low, and it failed its check on films. For about 55 bulk oxide glasses at room temperature, it gave a median 0.8 of the measured value, and 0.65 to 1.1 for eight in ten. About a quarter of those were measured as diffusivities, which we multiplied by our own heat capacities. For 19 oxide and nitride films the median was 0.8 too, but that range was 0.5 to 1.6, and it predicted the changes between one laboratory's films no better than assuming none. In–Zn and In–Ga–Zn oxides read 0.45 to 0.75, and no oxide of Hf or Zr could be checked. Other temperatures are nearly unchecked, and the cold values can be much lower still, as Si₃N₄'s was at 100 K.", "at_300_k_w_per_m_k": 0.865, "along_x_y_and_z_at_300_k_w_per_m_k": [0.834, 0.909, 0.85], "by_temperature_w_per_m_k": {"100 K": 0.45, "150 K": 0.616, "200 K": 0.728, "250 K": 0.807, "300 K": 0.865, "400 K": 0.942, "500 K": 0.989, "600 K": 1.02}}, "dielectric_response": {"method": "Perturbation theory in r²SCAN+rVV10 by our DFT code, on a shifted 2×2×2 mesh, with the ions' part from the harmonic modes at Γ. One soft mode can dominate that part in a cell.", "known_error": "These weren't themselves checked against measurements. In 356 oxide cells both constants were a median 2% above those of a method in VASP, whose static constant erred by about 25% against measured oxides. That one was 1.6 to 1.8 times too high for five of nine films with much La or Zr, and only 0.4 to 0.6 of the four highest measured constants, those of Nb₂O₅, SrTa₂O₆, LaLuO₃ and a bismuth borate.", "electronic_dielectric_constant": 2.53, "static_dielectric_constant": 6.99, "mean_born_charges_e": {"Al": 2.63, "Ca": 2.36, "O": -1.71, "Si": 3.1}}, "run_times": ["r²SCAN+rVV10 relaxation, perturbation theory with a field and Allen–Feldman sums in our DFT code (98 atoms): 387 s on 16 vCPUs (AMD EPYC)."]}